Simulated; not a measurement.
{"formula": "C5H7N3O2", "space_group": "P-1", "property": "effective masses", "method": {"name": "r²SCAN+rVV10 without spin–orbit coupling or phonons, as the bare bands' conductivity masses, averaged over each edge's carriers at 300 K", "program": "The DFT code and BoltzTraP2 26.3.1"}, "notes": ["A carrier's mass is the harmonic mean over directions.", "The distance to the next band is the least at one k-point, among the states within 0.1 eV of the edge.", "Values are capped at 50 mₑ. A heavier mass is only rough, and the interpolation's noise can make it far too light.", "Coordinates of k are in the reciprocal axes of the conventional cell.", "The remaining notes are on the crystal's structure and ground state.", "In a crystal of molecules, the gap in r²SCAN+rVV10 was typically 35 to 45% narrower than by G₀W₀ in our tests."], "values": {"electron_mass_mₑ": 3.2, "electron_masses_by_direction_mₑ": {"at 10° from [1−11]": 1.6, "at 26° from [10−1]": 5.6, "at 10° from b": 7.2}, "electron_density_of_states_mass_mₑ": 3.8, "effective_density_of_conduction_states_at_300_K_per_cm3": 1.9e+20, "conduction_bottom_at": "zone-boundary point k = (0, 0, 0.5)", "distance_to_the_next_conduction_band_eV": 0.35, "hole_mass_mₑ": 4.2, "hole_masses_by_direction_mₑ": {"at 11° from b": 1.8, "at 5° from a": 6.8, "at 2° from the normal to the ab plane": "over 50"}, "hole_density_of_states_mass_mₑ": 5.9, "effective_density_of_valence_states_at_300_K_per_cm3": 3.6e+20, "valence_top_at": "zone-boundary point k = (0.5, 0, −0.5)", "distance_to_the_next_valence_band_eV": 0.19}, "structure": {"cell": {"a": 5.631, "b": 6.808, "c": 8.543, "alpha": 69.13, "beta": 86.45, "gamma": 74.84}, "sites": [["C", "2i", -0.0056, 0.2557, 0.1838], ["C", "2i", 0.0375, 0.2542, 0.351], ["C", "2i", 0.2589, 0.2399, 0.4214], ["C", "2i", 0.2896, 0.7272, 0.0122], ["C", "2i", 0.3646, 0.219, 0.7098], ["H", "2i", 0.1919, 0.8812, 0.0251], ["H", "2i", 0.2317, 0.5947, 0.1078], ["H", "2i", 0.2494, 0.2364, 0.8135], ["H", "2i", 0.442, 0.2368, 0.3745], ["H", "2i", 0.4868, 0.7041, 0.0187], ["H", "2i", 0.4582, 0.3489, 0.6637], ["H", "2i", 0.5005, 0.0621, 0.7501], ["O", "2i", 0.1569, 0.2431, 0.0842], ["O", "2i", 0.2398, 0.7294, 0.8474], ["N", "2i", 0.0376, 0.7557, 0.3955], ["N", "2i", 0.1382, 0.7433, 0.5327], ["N", "2i", 0.2039, 0.2339, 0.5774]], "relaxed_in": "r²SCAN+rVV10", "starting_structure": "a measured one from the Crystallography Open Database"}, "ground_state": {"method": "r²SCAN+rVV10", "program": "dft", "energy_above_hull_meV_per_atom": 281, "magnetic_order": "none"}, "notes_on_the_results": {"notes": ["Holes, whose edge lies at the zone-boundary point k = (0.5, 0, −0.5): 1.81 mₑ at 11° from b, 6.82 at 5° from a and 53 at 2° from the normal to the ab plane, with a harmonic mean of 4.18. Their density-of-states mass, with all bands and valleys, is 5.94 mₑ. At the edge's own wavevector, the next band lies 0.45 eV lower. Among the states within 0.1 eV of the edge, that vertical distance falls to about 0.19 eV.", "The remaining notes are on the crystal's structure and ground state.", "Its volume ends 9% smaller than in the measured structure from which it began. The calculation leaves out thermal and zero-point expansion."], "on_the_method": {"known_error": "We have no test on crystals of molecules or on bands as narrow as its electrons' and holes', whose masses depend strongly on the functional, and whose real carriers often hop as small polarons."}}, "run_times": {"this_property": ["r²SCAN+rVV10 single point with band energies, 4 runs (34 atoms, 36 k-points): from 12 s (bands at 110 k-points) to 18 s (bands at 320 k-points) on 16 vCPUs (AMD EPYC), summing to 59 s.", "BoltzTraP2, band interpolation and Boltzmann transport (34 atoms, 6 bands, 374 irreducible k-points): 5 s on 4 vCPUs (AMD EPYC).", "Together these used 16 vCPU-minutes."]}}